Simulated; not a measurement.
{"formula": "SrAl2Se2S2", "space_group": "Cccm", "property": "large polarons", "method": {"name": "r²SCAN+rVV10, by Fröhlich's model and Feynman's solution of it, from the band masses, the Born charges and the vibrations at Γ, with the response to a field in r²SCAN", "program": "dft", "known_error": "In our tests on six simple semiconductors and halides, the electrons' coupling lay within 20% of the value that follows from measurements in five (listed by Devreese, arXiv:cond-mat/0004497) and was half of it in CuCl (whose measured phonon we took from memory), and holes, edges of d or f bands and compounds of Pb, Bi or Po weren't tested."}, "notes": ["Spin–orbit coupling is left out. Where an edge is made of the levels of Se, other than s levels, it can change that carrier's mass severalfold, and the other values change with the mass.", "Masses are in electron masses, at the polar phonons' energy from each band edge, and α is the Fröhlich coupling. The model leaves out short-range forces, which can trap a carrier whatever its α.", "Here k is in the reciprocal vectors of the cell that is given.", "The remaining notes are on the crystal's structure and ground state.", "The gap in r²SCAN+rVV10 is typically 20 to 30% too narrow, by our tests."], "values": {"electron_frohlich_coupling": 1.96, "electron_polaron_binding_meV": 63, "electron_polaron_mass_m_e": 1.0, "hole_frohlich_coupling": 2.04, "hole_polaron_binding_meV": 66, "hole_polaron_mass_m_e": 1.3, "mean_longitudinal_polar_phonon_meV": 31}, "structure": {"cell": {"a": 6.079, "b": 10.658, "c": 10.779}, "sites": [["Sr", "4a", 0, 0, 0.25], ["Al", "8l", 0.0076, 0.2616, 0], ["Se", "8k", 0.25, 0.25, 0.3322], ["S", "8l", 0.231, 0.0893, 0]], "relaxed_in": "r²SCAN+rVV10", "starting_structure": "a calculated one, made by putting other elements into a structure from the Materials Project or the Crystallography Open Database and relaxing it with the learned potential PET-OMat"}, "ground_state": {"method": "r²SCAN+rVV10", "program": "dft", "energy_above_hull_meV_per_atom": 11, "magnetic_order": "none"}, "notes_on_the_results": {"notes": ["ε∞ is 4.61 and ε₀ is 8.27, and 1/ε∞ − 1/ε₀, as a mean over directions, is 0.0958. The longitudinal polar modes that screen most lie between 14 and 60 meV. One mean stands for them only roughly.", "Electrons, at Γ: the conductivity mass is 0.65, and α uses ⟨√m⟩² = 0.86. Summed over the polar modes, α is 1.96, and with a mean phonon of 31 meV the length √(ħ/2mω) is 11.9 Å. The polaron is bound by 62.6 meV, and its mass is 1.0. With the band's anisotropy, the coupling adds to the polaron's mass, to first order, as α = 2.44 would in a round band. By direction and band, the masses run from about 0.44 to 3.5 or more, so one mass stands for them only roughly. Another valley at a point near k = (0, 0.77, 0), 0.10 eV further from the gap, is left out.", "Holes, at a point near k = (0, 0.47, 0): the conductivity mass is 0.81, and α uses ⟨√m⟩² = 0.96. Summed over the polar modes, α is 2.04, and with a mean phonon of 32 meV the length √(ħ/2mω) is 11.2 Å. The polaron is bound by 66.4 meV, and its mass is 1.3. With the band's anisotropy, the coupling adds to the polaron's mass, to first order, as α = 2.58 would in a round band. By direction and band, the masses run from about 0.37 to 2.6 or more, so one mass stands for them only roughly.", "Each band within 0.12 eV of an edge is calculated out to 0.4 Å⁻¹ from it, and interpolated smoothly between the calculated directions. The conductivity mass is from the carriers' mean squared speed in those bands, by Boltzmann's weights. Their kT is set to two fifths of the phonons' energy, so that a parabolic band's current would be carried at that energy.", "For the coupling and the range of masses, a band is taken as a parabola in each direction, which understates α and the polaron's mass where it flattens further out. Where it doesn't reach the phonons' energy, the parabola is fitted where it comes nearest to that, and is rough. In the coupling, a split-off band counts by its Boltzmann factor at 300 K, or is left out if it's over 0.04 eV away and flat in some direction. A polaron's mass is the conductivity mass times the factor that Feynman's whole solution gives for the ellipsoid that best fits its band."]}, "run_times": {"this_property": ["r²SCAN+rVV10 finite-difference Γ-point phonons with their ground state (14 atoms, 32 k-points): 47 s on 16 vCPUs (AMD EPYC).", "r²SCAN DFPT permittivity and Born charges with their ground state (14 atoms, 32 k-points, further k-points of its own for the field's response): 21 s on 16 vCPUs (AMD EPYC).", "r²SCAN+rVV10 single point with band energies, 2 runs (14 atoms, 32 k-points): 9 s (bands at 99 k-points) and 10 s (bands at 56 k-points) on 16 vCPUs.", "r²SCAN+rVV10 single point with band energies, 4 runs (14 atoms, 32 k-points): from 5 s (bands at 1 k-point) to 8 s (bands at 11 k-points) on 4 vCPUs (AMD EPYC), summing to 25 s.", "Together these used 25 vCPU-minutes."]}}